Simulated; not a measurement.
{"formula": "Sr2BiInO6", "space_group": "Pn-3", "property": "relaxed structure and formation energy", "method": {"name": "r²SCAN", "program": "dft", "known_error": "On oxides and halides in our tests, it missed measured formation enthalpies by 0.07 eV per atom and volumes by 1% on average. Its competing phases and elements may have used any of our builds. Put on one zero, their energies agreed within 0.13 meV per atom in nine of ten, but about one magnetic run in fifty ended in another state."}, "notes": ["A learned potential took the relaxation's first steps, and DFT finished it. No distortion of lower symmetry was looked for, except any that an order of spins or orbitals brings, so the crystal may be unstable against one.", "The values with spin–orbit coupling rest on a further run, with no atom moved. All the others leave it out. In our tests on four compounds of Pb, formation energies lay 0.12 eV per atom below measured enthalpies on average without the coupling, and 0.03 below with it.", "The hull is built from a list of measured and predicted phases of these elements, in the same method. Most of those were relaxed by a learned potential and then loosely by DFT, which in a few left the potential's cell as it was.", "Without spin–orbit coupling, which lowers free atoms of Tl, Pb, Bi and Po, the cohesive energy is too high.", "A label such as Sr1 counts that element's sites, in the structure's order.", "The relaxed crystal is itself among the listed phases, one from the Materials Project.", "The gap of an oxide of Zn, Cd, In or tetravalent Sn in r²SCAN is often half the real one."], "structure": {"origin_choice": 2, "cell": {"a": 8.305}, "sites": [["Sr", "2a", 0.25, 0.25, 0.25], ["Sr", "6d", 0.25, 0.75, 0.75], ["Bi", "4b", 0, 0, 0], ["In", "4c", 0.5, 0.5, 0.5], ["O", "24h", 0.0324, 0.5385, 0.7467]], "relaxed_in": "r²SCAN", "before_relaxation": {"source": "a calculated one from the Materials Project", "space_group": "Pn-3", "origin_choice": 2, "cell": {"a": 8.431}, "sites": [["Sr", "2a", 0.25, 0.25, 0.25], ["Sr", "6d", 0.25, 0.75, 0.75], ["Bi", "4b", 0, 0, 0], ["In", "4c", 0.5, 0.5, 0.5], ["O", "24h", 0.0345, 0.5425, 0.7476]]}}, "values": {"formation_energy_eV_per_atom": -2.125, "energy_above_hull_meV_per_atom": 30, "cohesive_energy_eV_per_atom": 4.66, "band_gap_eV": 1.23, "gap_is_direct": true, "least_direct_gap_eV": 1.23, "density_g_per_cm3": 6.9, "volume_Å3_per_atom": 14.32, "magnetic_order": "none", "formation_energy_with_spin_orbit_eV_per_atom": -2.077, "band_gap_with_spin_orbit_eV": 1.25, "least_direct_gap_with_spin_orbit_eV": 1.25, "dimensions_of_bonding": 3, "is_polar": false, "nearest_neighbours_Å": {"Bi–O": 2.09, "In–O": 2.14, "Sr–O": 2.52}, "neighbours": {"Sr1": "12 O at 2.93 Å", "Sr2": "8 O (4 at 2.52 and 4 at 3.00 Å) [4 more O at 3.35 Å]", "Bi": "6 O at 2.09 Å [BiO₆ octahedron]", "In": "6 O at 2.14 Å [InO₆ octahedron]", "O": "1 Bi at 2.09 Å, 1 In at 2.14 Å (Bi–O–In 157°) and 3 Sr (1 at 2.52, 1 at 2.93 and 1 at 3.00 Å)"}, "shortest_distances_of_other_pairs_Å": {"Sr–Bi": 3.6, "Sr–In": 3.6}, "lowest_mixture_of_other_formulas": [{"formula": "Sr4Bi2O9", "space_group": "P2_1/c", "share_of_atoms": 0.375, "formation_energy_eV_per_atom": -2.206, "structure_is_by_analogy": true}, {"formula": "SrIn2O4", "space_group": "Pnma", "share_of_atoms": 0.35, "formation_energy_eV_per_atom": -2.242, "structure_is_from": "the Materials Project"}, {"formula": "Sr2Bi2O7", "space_group": "Imma", "share_of_atoms": 0.275, "formation_energy_eV_per_atom": -1.875, "structure_is_by_analogy": true}], "energy_above_that_mixture_meV_per_atom": 3}, "notes_on_the_results": {"notes": ["Through its 12 O, Sr1 shares faces with 4 Bi and 4 In, edges with 6 Sr, and corners with 12 Sr. Through its 8 O, Sr2 shares edges with 6 Sr, 4 Bi and 4 In, and corners with 4 Sr. Through its 6 O, Bi shares faces with 2 Sr, edges with 6 Sr, and corners with 6 In. Through its 6 O, In shares faces with 2 Sr, edges with 6 Sr, and corners with 6 Bi.", "The formation energy is relative to fcc Sr (ferromagnetic in r²SCAN, unlike the real metal; the moments lower that metal by about 8 meV per Sr atom), rhombohedral Bi, tetragonal In and O₂ molecules.", "The crystal lies 30 meV per atom above another structure of this formula, one from Alexandria in space group P2_1/c. That structure has a formation energy of −2.155 eV per atom and 14.2 Å³ per atom, and is listed with 20 atoms in its primitive cell. On its own mesh of k-points, that structure's gap is 1.5 eV in r²SCAN.", "No moments survive from a start with parallel spins.", "The band gap is direct, at Γ."]}, "run_times": {"relaxation_and_ground_state": ["The learned potential PET-MAD, first guess at the structure, which DFT may not use (40 atoms): 11 s on 4 vCPUs (AMD EPYC).", "r²SCAN single point, 2 runs (40 atoms, 3×3×3 k-mesh): 29 s and 59 s (spin-polarised) on 4 vCPUs (Intel Xeon).", "r²SCAN single point (40 atoms, 5×5×5 k-mesh): 7 s on 16 vCPUs (AMD EPYC).", "r²SCAN relaxation (40 atoms, 3×3×3 k-mesh, 5 steps): 20 s on 16 vCPUs (Intel Xeon).", "r²SCAN single point with band energies (40 atoms, 3×3×3 k-mesh, bands at 31 k-points): 16 s on 16 vCPUs (AMD EPYC).", "r²SCAN single point with band energies (40 atoms, 3×3×3 k-mesh, bands at 3 k-points): 28 s on 4 vCPUs (Intel Xeon).", "r²SCAN+SOC single point with band energies (40 atoms, 3×3×3 k-mesh, bands at 7 k-points): 16 s on 16 vCPUs (AMD EPYC).", "Together these used 24 vCPU-minutes."]}}